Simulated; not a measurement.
{"formula": "RbMnVI6", "space_group": "C2", "property": "effective masses", "method": {"name": "r²SCAN+U+rVV10 without spin–orbit coupling or phonons, as the bare bands' conductivity masses, averaged over each edge's carriers at 300 K", "program": "The DFT code and BoltzTraP2 26.3.1"}, "notes": ["A carrier's mass is the harmonic mean over directions.", "The distance to the next band is the least at one k-point, among the states within 0.1 eV of the edge.", "A density-of-states mass is that of one band with both spins which would hold as many carriers.", "Spin–orbit coupling on its heavy atoms can change the masses markedly.", "The moments are held in their order, which a real crystal may have lost at 300 K. Another order, even of nearly the same energy, can halve or double a heavy mass.", "These masses can depend strongly on the U, and with the same U two codes differed by a quarter in one of our tests. Real carriers in such a crystal may hop as small polarons, which are left out.", "Coordinates of k are in the reciprocal axes of the conventional cell.", "The remaining notes are on the crystal's structure and ground state.", "In our tests on five chlorides and bromides, the gap in r²SCAN with a U was up to 1.5 eV too narrow.", "With spin–orbit coupling a gap in r²SCAN+U+rVV10 is usually too narrow, so it needn't be nearer the real one than the gap without.", "r²SCAN+U+rVV10 can choose the wrong magnetic order, or give one to a crystal that really has none.", "With a U, an order of the d orbitals can distort a crystal far more than it really does."], "caution": "Some of these results are doubtful; see the notes after them.", "structure": {"cell": {"a": 7.357, "b": 12.707, "c": 7.911, "beta": 90.6}, "sites": [["Rb", "2a", 0, 0, 0], ["Mn", "2b", 0, 0.3317, 0.5], ["V", "2b", 0, 0.6687, 0.5], ["I", "4c", 0.1277, 0.5051, 0.7067], ["I", "4c", 0.1767, 0.8118, 0.7061], ["I", "4c", 0.1929, 0.1807, 0.706]], "relaxed_in": "r²SCAN+U+rVV10 (U = 1.7 eV on Mn and 1 eV on V)", "starting_structure": "a calculated one from the Alexandria database"}, "values": {"electron_mass_mₑ": 6.2, "electron_masses_by_direction_mₑ": {"at 2° from the normal to the bc plane": 3.3, "along b": 6.3, "at 2° from c": 41}, "electron_density_of_states_mass_mₑ": 3.9, "effective_density_of_conduction_states_at_300_K_per_cm3": 2e+20, "conduction_bottom_at": "zone-boundary point k = (0, 1, 0)", "distance_to_the_next_conduction_band_of_its_spin_eV": 0.98, "distance_to_the_conduction_bottom_of_the_other_spin_eV": 1.38, "hole_mass_mₑ": 3.0, "hole_masses_by_direction_mₑ": {"along b": 1.6, "at 2° from the normal to the bc plane": 3.1, "at 2° from c": 30}, "hole_density_of_states_mass_mₑ": 2.2, "effective_density_of_valence_states_at_300_K_per_cm3": 8.3e+19, "valence_top_at": "zone-boundary point k = (0, 0, 0.5)", "distance_to_the_next_valence_band_of_its_spin_eV": 0.03, "distance_to_the_valence_top_of_the_other_spin_eV": 0.41}, "ground_state": {"method": "r²SCAN+U+rVV10", "program": "dft", "energy_above_hull_meV_per_atom": 54, "magnetic_order": "ferromagnetic", "kind_of_order_is_decided_in_this_method": false}, "notes_on_the_results": {"notes": ["The gap of these bands, 0.73 eV, is well under HSE06's, 1.61, but HSE06 can overstate the gaps of such compounds, so either may be the nearer.", "The remaining notes are on the crystal's structure and ground state.", "The crystal's relaxation began in space group P312 with 9 atoms in the primitive cell, and didn't keep that symmetry.", "The magnetic order is undecided, since the lowest states are too close to rank with confidence."], "on_the_method": {"known_error": "We have no test on magnets or on bands as narrow as its electrons', whose masses depend strongly on the functional and the U, and whose real carriers often hop as small polarons."}}, "run_times": {"this_property": ["r²SCAN+U+rVV10 single point with band energies, 5 runs (9 atoms, 108 k-points, spin-polarised): from 38 s (bands at 48 k-points) to 4.0 min (bands at 320 k-points) on 16 vCPUs (Intel Xeon), summing to 10 min.", "BoltzTraP2, band interpolation and Boltzmann transport (9 atoms, 7 bands, 544 irreducible k-points): 6 s on 4 vCPUs (Intel Xeon).", "Together these used 2.8 vCPU-hours."]}}